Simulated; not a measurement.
{"formula": "LaMgCu", "space_group": "P-62m", "property": "Bader charges", "method": {"name": "r²SCAN, with Bader's analysis of the density", "program": "our DFT code", "known_error": "In our tests on over 100 crystals, our DFT code's and VASP's mean charges of an element differed by 0.01 e in the median, and by about 0.3 e at most, in perchlorates, where our DFT code's match a calculation with all the electrons."}, "notes": ["Sites are numbered by element in the order of the structure's list, and are given only where an element's atoms differ by 0.05 e or more.", "A Bader charge is not an oxidation state: in a salt it's usually smaller, and in an alloy it also counts how the atoms share the space.", "Our own script averages the atoms' charges, and gives any maximum of the density on a bond between two like atoms of a non-metal or metalloid to those atoms.", "Electrons between the atoms, as in an electride, count as an atom's unless the density has a maximum there."], "values": {"mean_charges_e": {"La": 1.14, "Mg": 1.1, "Cu": -2.24}, "charges_of_unlike_sites_e": {"Cu1": -2.82, "Cu2": -1.95}, "mean_basin_volumes_Å3": {"La": 26.3, "Mg": 10.9, "Cu": 34.4}}, "structure": {"cell": {"a": 7.801, "c": 4.079}, "sites": [["La", "3f", 0.4201, 0, 0], ["Mg", "3g", 0.7683, 0, 0.5], ["Cu", "1a", 0, 0, 0], ["Cu", "2d", "1/3", "2/3", 0.5]], "relaxed_in": "r²SCAN", "starting_structure": "a calculated one from the Materials Project"}, "ground_state": {"method": "r²SCAN", "program": "our DFT code", "energy_above_hull_meV_per_atom": 9, "magnetic_order": "none"}, "run_times": {"this_property": ["Our DFT code, r²SCAN single point with Bader charges (9 atoms, 588 k-points): 56 s on 4 vCPUs (AMD EPYC)."]}}